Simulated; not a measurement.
{"formula": "GaSbO3", "space_group": "R-3", "property": "one free layer's structure and bands, and the energy to peel it off the crystal", "method": {"name": "r²SCAN+rVV10, with HSE06 for the gap that is marked so", "program": "our DFT code", "known_error": "In our tests its exfoliation energies lay within the wide scatter of measurements for three crystals and 35% under the one measurement for a fourth, the gaps of 11 monolayers were on average a fifth narrower than tunnelling spectra give on a substrate (which itself narrows them), and the ionisation energies of three dichalcogenides were within 0.15 eV of the usual values on a substrate, so that with the narrow gaps their affinities came out 0.4 to 0.6 eV too large, while wide-gap BN's ionisation energy was 1.5 eV too small. Those tests were all without HSE06."}, "notes": ["The layer's other figures leave out spin–orbit coupling.", "The layer was relaxed with about 14 Å of vacuum between its images, keeping its symmetry, and wasn't tested for distortions or unstable vibrations. Its cell is converged to about 0.3% by its stress, with any steps made between relaxations in fixed cells.", "The space group and the ground state are the bulk crystal's, as are the sizes of the errors in the later notes, though their warnings about the method hold for the layer too.", "The remaining notes are on the crystal's structure and ground state.", "The gap in r²SCAN+rVV10 is typically 20 to 30% too narrow, by our tests."], "caution": "Some of these results are doubtful; see the notes after them.", "structure": {"free_layer": {"layer_group_in_its_standard_setting": "p-31m", "cell": {"a": 5.007, "b": 5.007, "gamma": 120.0}, "columns": ["element", "x", "y", "height_Å"], "atoms": [["Ga", 0.3333, 0.6667, 0.0], ["Ga", 0.6667, 0.3333, 0.0], ["Sb", 0.0, 0.0, -2.036], ["Sb", 0.0, 0.0, 2.036], ["O", 0.0, 0.6541, -1.089], ["O", 0.3459, 0.3459, -1.089], ["O", 0.6541, 0.0, -1.089], ["O", 0.0, 0.3459, 1.089], ["O", 0.3459, 0.0, 1.089], ["O", 0.6541, 0.6541, 1.089]], "relaxed_in": "r²SCAN+rVV10"}, "bulk_crystal": {"cell": {"a": 5.007, "c": 20.246}, "sites": [["Ga", "6c", 0, 0, 0.1667], ["Sb", "6c", 0, 0, 0.3995], ["O", "18f", 0.0004, 0.3464, 0.5537]], "relaxed_in": "r²SCAN+rVV10", "starting_structure": "a calculated one from the Open Quantum Materials Database"}}, "values": {"exfoliation_energy_meV_per_Å2": 15.4, "exfoliation_energy_meV_per_atom": 34, "layer_band_gap_eV": 4.54, "layer_gap_is_direct": false, "layer_least_direct_gap_eV": 4.65, "layer_valence_top_at": "K", "layer_conduction_bottom_at": "M", "layer_band_gap_hse06_eV": 5.24, "layer_band_gap_with_spin_orbit_eV": 4.52, "layer_ionisation_energy_eV": 5.8, "layer_electron_affinity_eV": 1.26, "layer_magnetic_order": "none", "layer_thickness_between_outermost_nuclei_Å": 4.07, "layer_strain_when_freed_percent": 0.0, "layer_spacing_in_the_crystal_Å": 6.75, "shortest_contact_between_layers_Å": 3.94}, "ground_state": {"method": "r²SCAN+rVV10", "program": "our DFT code", "energy_above_hull_meV_per_atom": 23, "magnetic_order": "none"}, "repeats": [{"of": "the peeling of one layer", "report": ["VASP repeated the free layer in r²SCAN+rVV10, with its atoms where our DFT code left them, and our DFT code's figures are in brackets: its gap is 4.51 eV (4.54), its least direct gap is 0.11 eV more than that (0.11), its highest filled level lies 5.79 eV below the vacuum's (5.80), its lowest empty one 1.28 eV (1.26) and the exfoliation energy is 15.1 meV/Å² (15.4). The band edges were looked for on a mesh, at the special points and where our DFT code has them, in the cell that it finds for the bands, with no further search."]}], "notes_on_the_results": {"notes": ["Where the edges lie is less sure than the gap, since other valleys may come close.", "In HSE06, by our DFT code, at the same positions and without spin–orbit coupling, the layer's gap is 5.24 eV, direct or nearly so. The crystal's gap in HSE06 is 4.01 eV.", "In our DFT code's r²SCAN+rVV10, the layer's gap is 4.52 eV with spin–orbit coupling and 4.54 eV without.", "The shortest contact between the crystal's layers is Sb–Sb, which may be partly a chemical bond, unlike those in the van der Waals crystals of our tests."]}, "run_times": {"this_property": ["Our DFT code, r²SCAN+rVV10 single point, 5 runs (10 atoms): from 8 s (25 k-points, cell with vacuum) to 12 s (100 k-points) on 4 vCPUs (AMD EPYC), summing to 49 s.", "Our DFT code, r²SCAN+rVV10 relaxation in a fixed cell, 2 runs (10 atoms, 25 k-points, cell with vacuum): 11 s (4 steps) and 12 s (5 steps) on 4 vCPUs (AMD EPYC).", "Our DFT code, r²SCAN+rVV10 single point with band energies, 2 runs (10 atoms, 25 k-points, bands at 37 k-points, cell with vacuum): 6 to 9 s each on 16 vCPUs (AMD EPYC).", "Our DFT code, r²SCAN+rVV10 single point with band energies, 4 runs (10 atoms, 25 k-points, cell with vacuum): from 11 s to 15 s (both of those: bands at 30 k-points) on 4 vCPUs (AMD EPYC), summing to 52 s.", "Our DFT code, HSE06 single point with band energies, 2 runs (10 atoms, bands at 3 k-points): 16 s (49 k-points) and 19 s (16 k-points, cell with vacuum) on 16 vCPUs (AMD EPYC).", "Our DFT code, r²SCAN+rVV10+SOC single point with band energies (10 atoms, 32 k-points, bands at 12 k-points, cell with vacuum): 16 s on 16 vCPUs (AMD EPYC).", "Together these used 26 vCPU-minutes."]}}